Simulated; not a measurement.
{"formula": "YZnGe2", "space_group": "I4/mmm", "property": "Bader charges", "method": {"name": "r²SCAN, with Bader's analysis of the density", "program": "our DFT code", "known_error": "In our tests on over 100 crystals, our DFT code's and VASP's mean charges of an element differed by 0.01 e in the median, and by about 0.3 e at most, in perchlorates, where our DFT code's match a calculation with all the electrons."}, "notes": ["Sites are numbered by element in the order of the structure's list, and are given only where an element's atoms differ by 0.05 e or more.", "A Bader charge is not an oxidation state: in a salt it's usually smaller, and in an alloy it also counts how the atoms share the space.", "Our own script averages the atoms' charges, and gives any maximum of the density on a bond between two like atoms of a non-metal or metalloid to those atoms.", "Electrons between the atoms, as in an electride, count as an atom's unless the density has a maximum there."], "values": {"mean_charges_e": {"Y": 1.63, "Zn": 0.04, "Ge": -0.84}, "charges_of_unlike_sites_e": {"Ge1": -0.69, "Ge2": -0.98}, "mean_basin_volumes_Å3": {"Y": 15.5, "Zn": 15.1, "Ge": 23.6}}, "structure": {"cell": {"a": 4.001, "c": 19.434}, "sites": [["Y", "4e", 0, 0, 0.1162], ["Zn", "4d", 0, 0.5, 0.25], ["Ge", "4c", 0, 0.5, 0], ["Ge", "4e", 0, 0, 0.335]], "relaxed_in": "r²SCAN", "starting_structure": "a calculated one from the Alexandria database"}, "ground_state": {"method": "r²SCAN", "program": "our DFT code", "energy_above_hull_meV_per_atom": 74, "magnetic_order": "none"}, "notes_on_the_results": {"notes": ["The remaining notes are on the crystal's structure and ground state.", "Another structure of this formula, one built by analogy in space group P4/nmm, lies 6 meV per atom below the crystal."]}, "run_times": {"this_property": ["Our DFT code, r²SCAN single point with Bader charges (8 atoms, 576 k-points): 18 s on 4 vCPUs (AMD EPYC)."]}}